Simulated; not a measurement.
{"formula": "C8H12FeK2N12", "space_group": "R-3", "property": "phonon spectrum", "method": {"name": "harmonic phonons by finite displacements in r²SCAN+rVV10", "program": "The DFT code for the forces and phonopy 4.13 for the interpolation, with our own scripts for the force constants and sums", "known_error": "In our tests of r²SCAN on insulators without moments, the highest optical frequency at Γ, without any longitudinal shift, was typically 1.3% from the measured one (91 crystals) and the entropy at 298 K 1.2% (62), with nine in ten within about 6 and 4%, but one soft polar mode was 30% too low."}, "notes": ["The force constants are from frozen waves at 4 distinct wavevectors, on a superlattice that is at least 16 Å across.", "The LO–TO splitting is from Born charges and ε∞ found by perturbation theory with r²SCAN.", "The optical frequencies at Γ are without the shift of the longitudinal modes.", "The sums over the modes are given whether or not the crystal survives to each temperature, and leave out anharmonicity and thermal expansion.", "An instability between the calculated wavevectors could be missed, as could a weak one to a uniform strain.", "The Debye temperature is that of a Debye spectrum with the same mean frequency, and can lie far from the usual one, which rests on the sound waves.", "The dispersion's lines are in the reciprocal axes of the conventional cell, and run from Γ up to the wave that doubles the primitive cell. A point with * is interpolated, which is least sure for the lowest branches, and can make a real mode imaginary. At ζ = 0 the longitudinal modes have their shift for that direction. Only the lowest and the highest modes are listed, and … stands for the rest.", "Wavevectors q are in the reciprocal axes of the conventional cell.", "The remaining notes are on the crystal's structure and ground state.", "The gap in r²SCAN+rVV10 is typically 20 to 30% too narrow, by our tests."], "caution": "Some of these results are doubtful; see the notes after them.", "values": {"has_imaginary_modes": null, "highest_frequency_cm-1": 3644, "optical_frequencies_at_gamma_cm-1": [50, 52, 52, 55, 62, 62, 84, 84, 90, 90, 92, 97, 114, 114, 114, 120, 120, 122, 122, 139, 139, 145, 146, 161, 193, 193, 197, 197, 197, 201, 366, 366, 370, 390, 390, 413, 413, 426, 431, 431, 441, 441, 446, 446, 448, 506, 506, 509, 524, 524, 526, 526, 540, 543, 543, 546, 621, 621, 622, 624, 718, 718, 724, 732, 732, 732, 1026, 1026, 1071, 1071, 1143, 1143, 1144, 1144, 1569, 1569, 1572, 1572, 1650, 1652, 1679, 1679, 1682, 1682, 2090, 2090, 2093, 2109, 2109, 2156, 3378, 3378, 3379, 3379, 3408, 3414, 3631, 3631, 3631, 3631, 3632, 3634], "highest_longitudinal_frequency_at_gamma_cm-1": 3644, "frequencies_at_zone_boundary_cm-1": {"q = (1/2, 0, 1/2)": [29, 42, 42, 46, 60, 64, 68, 81, 81, 83, 87, 92, 92, 98, 101, 107, 114, 115, 120, 123, 124, 132, 136, 143, 145, 155, 157, 179, 180, 191, 193, 208, 214, 365, 366, 368, 393, 394, 408, 418, 421, 424, 426, 442, 444, 445, 451, 458, 503, 505, 507, 523, 524, 525, 529, 541, 543, 545, 566, 604, 621, 623, 627, 718, 724, 727, 730, 732, 733, 1026, 1027, 1071, 1072, 1143, 1144, 1144, 1144, 1564, 1566, 1567, 1572, 1657, 1659, 1677, 1681, 1683, 1695, 2090, 2091, 2102, 2109, 2111, 2157, 3378, 3379, 3380, 3391, 3408, 3416, 3630, 3630, 3631, 3632, 3634, 3642], "q = (0, 0, 3/2)": [33, 33, 38, 38, 41, 48, 74, 74, 76, 76, 88, 91, 93, 93, 106, 106, 109, 115, 115, 118, 119, 133, 133, 140, 140, 156, 157, 194, 194, 196, 196, 197, 206, 364, 364, 370, 399, 400, 400, 408, 419, 419, 429, 444, 444, 450, 462, 462, 506, 506, 509, 523, 523, 526, 526, 540, 543, 543, 585, 620, 621, 621, 633, 722, 722, 725, 730, 730, 731, 1025, 1027, 1071, 1071, 1144, 1144, 1144, 1144, 1569, 1569, 1572, 1572, 1651, 1651, 1674, 1674, 1687, 1687, 2092, 2092, 2106, 2106, 2107, 2157, 3378, 3378, 3379, 3379, 3408, 3415, 3631, 3631, 3631, 3631, 3632, 3633], "q = (0, 1/2, 1)": [37, 47, 47, 56, 61, 62, 70, 79, 79, 84, 89, 91, 92, 94, 97, 109, 109, 113, 118, 129, 130, 136, 137, 142, 149, 149, 153, 171, 186, 194, 195, 208, 209, 364, 366, 367, 394, 397, 398, 415, 426, 429, 432, 437, 440, 442, 452, 468, 504, 505, 508, 522, 523, 526, 529, 540, 543, 544, 581, 595, 622, 624, 627, 721, 723, 727, 730, 731, 733, 1026, 1027, 1071, 1072, 1143, 1143, 1144, 1144, 1563, 1567, 1569, 1570, 1658, 1658, 1676, 1681, 1686, 1689, 2092, 2094, 2100, 2107, 2112, 2157, 3378, 3379, 3381, 3387, 3407, 3416, 3630, 3630, 3632, 3633, 3634, 3640]}, "dispersion_cm-1": {"(ζ, 0, 0)": {"ζ = 0": [0, 0, 0, 50, 52, 52, 55, 62, 63, 84, 84, 90, 91, 92, 97, 114, 114, 114, 120, 120, 122, 122, "…", 3631, 3631, 3631, 3632, 3634, 3644], "ζ = 3/4*": [35, 37, 43, 48, 53, 60, 68, 73, 76, 81, 85, 90, 91, 95, 100, "…", 3631, 3631, 3632, 3633, 3637], "ζ = 3/2": [37, 47, 47, 56, 61, 62, 70, 79, 79, 84, 89, 91, 92, 94, 97, "…", 3630, 3632, 3633, 3633, 3640]}, "(ζ, ζ, 0)": {"ζ = 0": [0, 0, 0, 50, 52, 52, 55, 62, 63, 84, 84, 90, 91, 92, 97, 114, 114, 114, 120, 120, 122, 122, "…", 3631, 3631, 3631, 3632, 3634, 3644], "ζ = 1/3*": [36, 41, 45, 55, 66, 68, 74, 75, 76, 83, 85, 92, 94, 98, 104, "…", 3630, 3630, 3632, 3632, 3634, 3642], "ζ = 1/2": [37, 47, 47, 56, 61, 62, 70, 79, 79, 84, 89, 91, 92, 94, 97, "…", 3630, 3632, 3633, 3633, 3640]}, "(0, 0, ζ)": {"ζ = 0": [0, 0, 0, 50, 52, 52, 56, 62, 62, 84, 84, 90, 90, 92, 97, 114, 114, 114, 120, 120, 122, 122, 139, 139, 145, "…", 3414, 3631, 3631, 3631, 3631, 3632, 3634], "ζ = 3/4*": [22, 22, 39, 45, 47, 47, 66, 66, 68, 82, 82, 91, 91, 92, 100, 109, 109, 114, 114, 114, 132, 132, 137, 139, 139, "…", 3414, 3631, 3631, 3631, 3631, 3632, 3634], "ζ = 3/2": [33, 33, 38, 38, 41, 48, 74, 74, 76, 76, 88, 91, 93, 93, 106, 106, 109, 115, 115, 119, 119, 133, 133, "…", 3415, 3631, 3631, 3631, 3631, 3632, 3633]}}, "density_of_states": {"bin_width_cm-1": 200, "percent_of_modes": [30, 7, 20, 9, 0, 8, 0, 4, 6, 0, 6, 0, 0, 0, 0, 0, 4, 2, 6]}, "mean_frequency_cm-1": 977, "mean_frequency_by_element_cm-1": {"K": 118, "Fe": 347, "C": 803, "N": 572, "H": 1694}, "debye_temperature_of_the_mean_frequency_K": 1874, "widest_gap_cm-1": 1220, "branch_groups": [{"branches": 33, "range_cm-1": [0, 222], "kinetic_energy_percent": {"N": 61, "K": 18, "C": 12}}, {"branches": 3, "range_cm-1": [364, 370], "kinetic_energy_percent": {"C": 75, "N": 24}}, {"branches": 12, "range_cm-1": [390, 468], "kinetic_energy_percent": {"H": 44, "N": 28, "C": 23}}, {"branches": 3, "range_cm-1": [503, 509], "kinetic_energy_percent": {"C": 81, "N": 14}}, {"branches": 4, "range_cm-1": [522, 529], "kinetic_energy_percent": {"N": 46, "H": 38, "C": 16}}, {"branches": 8, "range_cm-1": [540, 633], "kinetic_energy_percent": {"C": 55, "H": 23, "Fe": 13}}, {"branches": 6, "range_cm-1": [718, 733], "kinetic_energy_percent": {"H": 67, "C": 26}}, {"branches": 2, "range_cm-1": [1025, 1027], "kinetic_energy_percent": {"N": 78, "H": 22}}, {"branches": 2, "range_cm-1": [1071, 1072], "kinetic_energy_percent": {"H": 79, "N": 20}}, {"branches": 4, "range_cm-1": [1142, 1145], "kinetic_energy_percent": {"H": 65, "N": 33}}, {"branches": 4, "range_cm-1": [1563, 1572], "kinetic_energy_percent": {"H": 73, "C": 24}}, {"branches": 2, "range_cm-1": [1650, 1660], "kinetic_energy_percent": {"H": 87, "N": 12}}, {"branches": 4, "range_cm-1": [1674, 1697], "kinetic_energy_percent": {"C": 44, "H": 29, "N": 28}}, {"branches": 5, "range_cm-1": [2090, 2112], "kinetic_energy_percent": {"C": 55, "N": 45}}, {"branches": 1, "range_cm-1": [2156, 2157], "kinetic_energy_percent": {"C": 56, "N": 44}}, {"branches": 4, "range_cm-1": [3377, 3396], "kinetic_energy_percent": {"H": 95}}, {"branches": 2, "range_cm-1": [3407, 3416], "kinetic_energy_percent": {"H": 94}}, {"branches": 6, "range_cm-1": [3629, 3644], "kinetic_energy_percent": {"H": 92}}], "zero_point_energy_meV_per_atom": 181.7, "vibrational_free_energy_meV_per_atom": {"50 K": 181, "100 K": 179, "200 K": 170, "298 K": 156, "600 K": 87, "1000 K": -47}, "vibrational_entropy_J_per_K_mol_atoms": {"50 K": 2.2, "100 K": 5.8, "200 K": 11.6, "298 K": 16.4, "600 K": 27.0, "1000 K": 36.7}, "isochoric_heat_capacity_J_per_K_mol_atoms": {"50 K": 3.7, "100 K": 6.6, "200 K": 10.5, "298 K": 13.1, "600 K": 17.4, "1000 K": 20.2}, "isochoric_specific_heat_at_298_K_J_per_g_K": 1.12, "mean_on_site_force_constant_N_per_m": {"K": 37, "Fe": 586, "C": 774, "N": 743, "H": 269}, "rms_displacement_along_one_axis_at_298_K_Å": null, "rms_displacement_along_one_axis_at_0_K_Å": null, "rms_displacement_by_axis_at_298_K_Å": null}, "structure": {"cell": {"a": 8.243, "c": 20.991}, "sites": [["K", "6c", 0, 0, 0.1787], ["Fe", "3a", 0, 0, 0], ["C", "6c", 0, 0, 0.4119], ["C", "18f", 0.0711, 0.2125, 0.9484], ["N", "18f", 0.0083, 0.5616, 0.4183], ["N", "18f", 0.0316, 0.1749, 0.4127], ["H", "18f", 0.0501, 0.5492, 0.0782], ["H", "18f", 0.0741, 0.8, 0.5956]], "relaxed_in": "r²SCAN+rVV10", "starting_structure": "a calculated one from the Materials Cloud three-dimensional crystals database, as copied in the data set Massive Atomic Diversity"}, "ground_state": {"method": "r²SCAN+rVV10", "program": "dft", "energy_above_hull_meV_per_atom": 56, "magnetic_order": "none"}, "notes_on_the_results": {"notes": ["The zone's boundary is listed only where a wave doubles the cell. The softest mode there has 37% of its kinetic energy on N, 22% on K, 22% on C and 16% on Fe, and moves the atoms mostly along c. H moves furthest.", "A mode at Γ or on the zone's boundary is too soft, beside the calculation's noise, to be sure of its frequency or that it's real, so the displacements are unsettled and may be far off, and the sums at 50 to 200 K are less sure than the rest."]}, "run_times": {"this_property": ["r²SCAN+rVV10 single point, 163 runs: from 8 s (35 atoms, 32 k-points) to 31 s (70 atoms, 16 k-points) on 16 vCPUs, summing to 50 min.", "r²SCAN DFPT permittivity and Born charges with their ground state (35 atoms, 3×3×3 k-mesh, further k-points of its own for the field's response): 14 s on 16 vCPUs (AMD EPYC).", "phonopy, phonon spectrum and thermal properties from given force constants (35 atoms): 18 s on 4 vCPUs (AMD EPYC).", "phonopy, phonon density of states from given force constants (35 atoms): 8 s on 4 vCPUs (AMD EPYC).", "phonopy, phonon dispersion from given force constants (35 atoms): 2 s on 4 vCPUs (AMD EPYC).", "Together these used 13 vCPU-hours."]}}